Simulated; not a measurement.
{"formula": "SiO2", "space_group": "C2/c", "property": "Bader charges", "method": {"name": "r²SCAN, with Bader's analysis of the density", "program": "our DFT code", "known_error": "In our tests on over 100 crystals, our DFT code's and VASP's mean charges of an element differed by 0.01 e in the median, and by about 0.3 e at most, in perchlorates, where our DFT code's match a calculation with all the electrons."}, "notes": ["A Bader charge is not an oxidation state: in a salt it's usually smaller, and in an alloy it also counts how the atoms share the space.", "Our own script averages the atoms' charges, and gives any maximum of the density on a bond between two like atoms of a non-metal or metalloid to those atoms.", "The remaining notes are on the crystal's structure and ground state.", "A real form can lie above another if it is made at high pressure or temperature. DFT can also misrank two forms, as r²SCAN puts rutile above anatase, and hcp Co above bcc.", "The gap in r²SCAN is typically 20 to 30% too narrow, by our tests."], "caution": "The crystal's structure or ground state is in some doubt; see the notes after the results.", "structure": {"cell": {"a": 13.871, "b": 4.958, "c": 17.311, "beta": 106.3}, "sites": [["Si", "8f", 0.0203, 0.086, 0.0922], ["Si", "8f", 0.0572, 0.4323, 0.8391], ["Si", "8f", 0.2407, 0.2089, 0.1956], ["O", "4a", 0, 0, 0], ["O", "4e", 0, 0.4567, 0.25], ["O", "8f", 0.0005, 0.1658, 0.6446], ["O", "8f", 0.0537, 0.3337, 0.4031], ["O", "8f", 0.1351, 0.1811, 0.1277], ["O", "8f", 0.1724, 0.3631, 0.846], ["O", "8f", 0.2456, 0.0155, 0.2717]], "relaxed_in": "r²SCAN", "starting_structure": "a measured one from the Crystallography Open Database"}, "values": {"mean_charges_e": {"Si": 3.37, "O": -1.68}, "mean_basin_volumes_Å3": {"Si": 2.7, "O": 18.5}}, "ground_state": {"method": "r²SCAN", "program": "our DFT code", "energy_above_hull_meV_per_atom": 12, "magnetic_order": "none"}, "notes_on_the_results": {"notes": ["The basins leave out 17% of the cell, where the density is under 0.001 electrons per bohr³.", "The remaining notes are on the crystal's structure and ground state.", "The crystal's relaxation began in space group P2_1/c with 72 atoms in the primitive cell, and ended within 0.03 Å of the higher symmetry of space group C2/c.", "The crystal lies 12 meV per atom above another structure of this formula, a measured one (COD 9005017) in space group P3_221."]}, "run_times": {"this_property": ["Our DFT code, r²SCAN single point with Bader charges (36 atoms, 80 k-points): 16 s on 16 vCPUs (AMD EPYC)."]}}